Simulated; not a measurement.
{"formula": "LaHfNbO6", "space_group": "P-31c", "property": "orbital make-up of the electronic states", "method": {"name": "r²SCAN, with Löwdin's projections of the states", "program": "our DFT code", "known_error": "In our tests on 61 crystals, our DFT code and VASP agreed within 0.05 eV on a centre and 1 point on a share nine times in ten, but another choice of orbitals often changes a share by 10 to 60% of itself, and typically moves a centre by 0.1 eV, or by 0.3 for an early metal's d and 0.7 for a metal's p."}, "notes": ["Our DFT code projects the states on free atoms' orbitals, made orthogonal by Löwdin's method, and our own script averages over energy, so counts and shares are approximate.", "A shell's centre is the mean energy of the middle 80% of its filled states, over all its element's atoms, and its marks are the means around their 10% and 90% points. Its count includes its share of the bonds, so a formally empty shell has one too.", "What a shell has below the lowest energy that is counted, as in the 2s bands of N, O and F, is left out, so its count can be short.", "Energies are from the valence-band top, and states are counted down to −12 eV. A shell may have gaps between its marks, so its centre is a mean and needn't be a level. Weight in a distant band can pull a mark far out, and the centre too.", "The shares of the highest filled and the lowest empty state are means over any states that are degenerate with them. Those within 0.3 eV can differ, since a flatter band nearby can outweigh that state.", "The rest of the states lies in shells that aren't named, such as most elements' outer s, or in no orbital, as between the atoms. Most metals' empty p shells aren't projected on, so their neighbours' counts and shares take in part of that weight.", "The d shell of La is wide enough to take in part of the neighbours' states, so its weight in the filled states can be too high.", "The f shell of La is empty in the free atom, so its count is mixed in from other states, and its weight in the filled states depends much on the projection.", "r²SCAN puts the empty f levels of La too low, so their share of the lowest empty states can be too high.", "These states are calculated without spin–orbit coupling, which would split Hf 5d.", "The remaining notes are on the crystal's structure and ground state.", "In a wide-gap oxide of Ti, V, Nb, Ta, Mo or W, the gap in r²SCAN is typically 0 to 15% below the measured edge of absorption, by our tests."], "structure": {"cell": {"a": 5.392, "c": 10.233}, "sites": [["La", "2b", 0, 0, 0], ["Hf", "2c", "1/3", "2/3", 0.25], ["Nb", "2d", "2/3", "1/3", 0.25], ["O", "12i", 0.0117, 0.3742, 0.6424]], "relaxed_in": "r²SCAN", "starting_structure": "a calculated one from the Alexandria database"}, "values": {"filled_shells": {"La 5d": {"electrons_per_atom": 1.0, "centre_eV": -2.46, "lower_mark_eV": -3.8, "upper_mark_eV": -0.7}, "La 4f": {"electrons_per_atom": 0.2, "centre_eV": -1.39, "lower_mark_eV": -3.1, "upper_mark_eV": -0.4}, "Hf 5d": {"electrons_per_atom": 1.7, "centre_eV": -2.8, "lower_mark_eV": -3.8, "upper_mark_eV": -1.2}, "Nb 4d": {"electrons_per_atom": 2.5, "centre_eV": -3.37, "lower_mark_eV": -3.9, "upper_mark_eV": -1.8}, "O 2p": {"electrons_per_atom": 4.9, "centre_eV": -1.78, "lower_mark_eV": -3.7, "upper_mark_eV": -0.4}}, "shares_within_0.3_eV_of_the_valence_band_top_percent": {"O 2p": 95, "La 5d": 1, "La 4f": 1, "Hf 5d": 1, "the rest": 3}, "shares_within_0.3_eV_of_the_conduction_band_bottom_percent": {"Nb 4d": 63, "O 2p": 18, "La 5d": 5, "La 4f": 5, "Hf 5d": 4, "the rest": 4}, "shares_of_the_highest_filled_state_percent": {"O 2p": 96, "La 4f": 1, "the rest": 3}, "shares_of_the_lowest_empty_state_percent": {"Nb 4d": 58, "O 2p": 20, "La 4f": 8, "Hf 5d": 6, "La 5d": 2, "the rest": 6}}, "ground_state": {"method": "r²SCAN", "program": "our DFT code", "energy_above_hull_meV_per_atom": 69, "magnetic_order": "none"}, "run_times": {"this_property": ["Our DFT code, r²SCAN single point with density of states (18 atoms, 108 k-points, 864-point k-mesh for the density of states): 26 s on 16 vCPUs (AMD EPYC)."]}}